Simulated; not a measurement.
{"formula": "Ca4Al2Si2O11", "space_group": "C2", "property": "Seebeck coefficient against doping and temperature", "of": {"carriers": "holes"}, "method": {"name": "Boltzmann equation at a constant relaxation time, on HSE06's bands with spin–orbit coupling, as our own script fitted them to its levels and r²SCAN's", "program": "The DFT code and BoltzTraP2 26.3.1"}, "notes": ["BoltzTraP2 interpolated the bands from 437 k-points that symmetry leaves distinct, and misses further points near the edges by about 2 meV.", "Each mass is that of one parabolic band with as many holes and the same conductivity or Seebeck coefficient.", "While one sign of carrier conducts, the coefficient depends on how the relaxation time changes with energy, and not on its length. The second set of values has scattering in proportion to the density of states, which in doped crystals missed measurements by more, nearly always falling short, and sometimes had the wrong sign.", "Doping only moves the Fermi level in the static crystal's bands, which is crude at 10²¹ per cm³. Phonon drag and polarons are left out, and whether the crystal can be so doped or so heated isn't calculated.", "The remaining notes are on the crystal's structure and ground state.", "The gap in r²SCAN is typically 20 to 30% too narrow, by our tests."], "caution": "Some of these results are doubtful; see the notes after them.", "structure": {"cell": {"a": 9.146, "b": 5.206, "c": 9.125, "beta": 109.52}, "sites": [["Ca", "2a", 0, 0, 0], ["Ca", "2b", 0, 0.5685, 0.5], ["Ca", "4c", 0.2382, 0.5061, 0.2215], ["Al", "4c", 0.1277, 0.507, 0.8793], ["Si", "4c", 0.1095, 0.0157, 0.3389], ["O", "2a", 0, 0.5334, 0], ["O", "4c", 0.0163, 0.7931, 0.7535], ["O", "4c", 0.0203, 0.2893, 0.2812], ["O", "4c", 0.1662, 0.9541, 0.5193], ["O", "4c", 0.2249, 0.2251, 0.9906], ["O", "4c", 0.2483, 0.9957, 0.2622]], "relaxed_in": "r²SCAN", "starting_structure": "a calculated one from the Materials Cloud three-dimensional crystals database, as copied in the data set Massive Atomic Diversity"}, "values": {"net_doping_per_cm3": [1e+18, 1e+19, 1e+20, 1e+21], "seebeck_coefficient_microvolt_per_K": {"300 K": [792, 594, 396, 196], "600 K": [830, 631, 433, 231], "900 K": [846, 648, 449, 248]}, "seebeck_coefficient_with_scattering_by_density_of_states_microvolt_per_K": {"300 K": [775, 577, 382, 207], "600 K": [850, 651, 453, 255], "900 K": [870, 671, 473, 272]}, "seebeck_coefficient_by_axis_microvolt_per_K": {"best conducting": {"300 K": [791, 593, 395, 195], "600 K": [828, 630, 431, 230], "900 K": [846, 647, 448, 247]}, "second": {"300 K": [794, 596, 397, 198], "600 K": [832, 633, 434, 233], "900 K": [847, 649, 450, 248]}, "third": {"300 K": [758, 560, 363, 173], "600 K": [817, 619, 421, 222], "900 K": [847, 650, 451, 252]}}, "conductivity_over_relaxation_time_1e18_per_ohm_m_s": {"300 K": [0.011, 0.11, 1.1, 11], "600 K": [0.011, 0.11, 1.1, 11], "900 K": [0.01, 0.1, 1.0, 10]}, "conductivity_over_relaxation_time_by_axis_1e18_per_ohm_m_s": {"best conducting": {"300 K": [0.017, 0.17, 1.7, 17], "600 K": [0.016, 0.16, 1.6, 16], "900 K": [0.015, 0.15, 1.5, 15]}, "second": {"300 K": [0.015, 0.15, 1.6, 16], "600 K": [0.016, 0.16, 1.6, 15], "900 K": [0.015, 0.15, 1.5, 15]}, "third": {"300 K": [0.00027, 0.0027, 0.027, 0.25], "600 K": [0.00023, 0.0023, 0.023, 0.22], "900 K": [0.00021, 0.0021, 0.021, 0.2]}}, "fermi_level_below_the_valence_band_top_eV": {"300 K": [-0.17, -0.11, -0.05, 0.02], "600 K": [-0.39, -0.27, -0.15, -0.02], "900 K": [-0.62, -0.44, -0.26, -0.07]}, "conductivity_mass_in_electron_masses": {"300 K": [2.6, 2.6, 2.6, 2.6], "600 K": [2.6, 2.6, 2.6, 2.7], "900 K": [2.8, 2.8, 2.8, 2.8]}, "seebeck_mass_in_electron_masses": {"300 K": [10, 10, 10, 9.3], "600 K": [6.8, 6.8, 6.7, 6.3], "900 K": [5.1, 5.1, 5.1, 4.8]}, "highest_power_factor_over_relaxation_time_1e10_W_per_m_K2_s": {"300 K": 42, "600 K": 57, "900 K": 62}, "doping_at_that_power_factor_per_cm3": {"300 K": 1e+21, "600 K": 1e+21, "900 K": 1e+21}, "seebeck_coefficient_at_that_power_factor_microvolt_per_K": {"300 K": 196, "600 K": 231, "900 K": 248}, "gap_of_these_bands_eV": 6.56}, "ground_state": {"method": "r²SCAN", "program": "dft", "energy_above_hull_meV_per_atom": 34, "magnetic_order": "none"}, "notes_on_the_results": {"notes": ["The bands are r²SCAN's, corrected by a fit to HSE06's own levels at 41 k-points. Near the edges the fit misses a point that is left out of it by about 7 meV, on average.", "The bands have a gap of 6.56 eV, against a gap of 5.57 eV in r²SCAN with spin–orbit coupling.", "Within 0.3 eV of their top, the valence bands have maxima at a point near k = (0.01, 0.08, −0.5) (one valley, in one spin–orbit branch), at the zone-boundary point k = (0, 0, 0.5) (one valley, in one spin–orbit branch, 0.01 eV lower), at the zone-boundary point k = (1, 0, 0) (one valley, 0.02 eV lower), at a point near k = (0.19, 0, −0.52) (2 valleys, in one spin–orbit branch, 0.09 eV lower) and further off at other points. Here k is in the reciprocal axes of the conventional cell. Valleys with a barrier of under 15 meV between them count as one. Where the coupling parts the spins, a valley that is named for a point may lie beside it.", "The values without an axis are for grains of all orientations side by side. In so low a symmetry the axes are the conductivity's principal ones, which are found anew at each doping and temperature. It can conduct under 5% as well along the third as it does at best, so the coefficient there is of little use.", "The highest power factor is sought among the dopings of 10¹⁷ to 10²¹ per cm³ that give the coefficient the carriers' own sign, and leave the Fermi level within 0.5 eV of the gap. At 300, 600 and 900 K it is still rising at one of those limits."], "on_the_method": {"known_error": "In our only tests with gaps over 1 eV in r²SCAN, on three oxides and TiCoSb, whose gaps reach 2.2 eV, it fell short of all 14 measured coefficients, typically by a third."}}, "run_times": {"this_property": ["r²SCAN+SOC single point with band energies, 8 runs (19 atoms, 64 k-points): from 21 s (bands at 11 k-points) to 85 s (bands at 116 k-points) on 16 vCPUs (AMD EPYC), summing to 7.5 min.", "Gaussian-process model of a hybrid's correction to the bands, 3 runs: 4 to 6 s each on 4 vCPUs (Intel Xeon), summing to 15 s.", "HSE06+SOC single point with band energies, 2 runs (19 atoms, 24 k-points, light settings): 4.0 min (bands at 12 k-points) and 5.0 min (bands at 18 k-points) on 16 vCPUs (AMD EPYC).", "BoltzTraP2, band interpolation and Boltzmann transport (19 atoms, 24 bands, 437 irreducible k-points): 11 s on 4 vCPUs (Intel Xeon).", "BoltzTraP2, band interpolation and search for valleys (19 atoms, 24 bands, 437 irreducible k-points): 4 s on 4 vCPUs (Intel Xeon).", "Together these used 4.5 vCPU-hours."]}}